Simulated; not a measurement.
{"series": "Wet etching of Ge(SiH₃)(OH)₂–SiH₃, with 2 further water molecules", "what_changes": "the etchant", "about": "These values are gathered from the members' own records, and the series may have further members that aren't given here. A pair of members is compared in the methods that have both. The methods disagree on it if two put it in opposite orders, each by more than any stated margin, and it's otherwise too close to tell if one is within that margin. Signs are counted likewise. A percentage is null where the mean size is within the margin. Agreement between methods doesn't show that they're right.", "quantities": [{"quantity": "the free-energy barrier at 25 °C, in kJ/mol, as the largest rise from the separate reactants, their complex or an intermediate", "methods_and_checks": ["Each cluster is a free molecule, whose name gives the bond that breaks after a dash, or as atoms 1 and 2 of its SMILES, and one step's rate isn't a film's etch rate. The functionals' values are def2-TZVPD single points by PySCF 2.15.1, in SMD water unless another continuum is named, on B3LYP-D4's structures, which a learned potential proposed, and with B3LYP-D4's vibrations. Any CCSD(T) is Psi4 1.11's DLPNO, with MP2's correction to the basis limit and ωB97M-V's solvation. The separate reactants are the cluster alone, and the etchant with its waters, each at 1 mol/L but for water, which is pure. Every method's barrier is along the path whose top is the lowest found by ωB97M-V, though it may start from a minimum beside that path, and every method's highest free energy is on that same path, which needn't be the lowest by the other methods. These calculations missed their check against measurements. ωB97M-V's barriers are 13 kJ/mol (17%) off on average for molecules in water, and order 49 of 53 clearly different pairs rightly, but its differences are about as far off as the measured ones are large. Against films' etch rates it's 27 kJ/mol (30%) off for Si, Ge and their compounds, and 44 (54%) too low for metals' oxides. It orders only 24 of 35 clear pairs of films rightly, and wrongly makes nitride faster than silica in dilute HF, and Ge slower than Si in H₂O₂.", {"for": ["OH⁻"], "about": "Water's own path also runs in such a bath, so a barrier above water's doesn't mean that this etchant slows the step."}, {"for": ["H₂O₂, as an oxidant", "HO₂⁻, as an oxidant"], "about": "In our oxidations by peroxides, ωB97M-V is on average 14 kJ/mol (about 12% of the barrier) above CCSD(T) at 100 highest saddles whose O–O is over 1.7 Å, by up to 49, but on average level with it at 292 shorter ones. So a barrier with a long O–O is probably too high, and its choice between two mechanisms with unlike O–O lengths is unreliable."}, {"for": ["H₂O₂, as an oxidant", "HO₂⁻, as an oxidant"], "about": "The products' complex is the lowest oxidised form that was found, which may lie further steps beyond the last saddle."}], "members": [{"member": "water", "note": "Direct.", "ωB97M-V": 163.8, "PBE0-D3(BJ)": 158.4, "r²SCAN-D4": 156.2, "LC-ωPBE-D3(BJ)": 176.6, "ωB97M-V in C-PCM": 168.6}, {"member": "OH⁻", "note": "Associative.", "ωB97M-V": 64.2, "PBE0-D3(BJ)": 61.4, "r²SCAN-D4": 60.4, "LC-ωPBE-D3(BJ)": 74.8, "ωB97M-V in C-PCM": 50.7}, {"member": "HF", "note": "Direct.", "ωB97M-V": 157.8, "PBE0-D3(BJ)": 157.2, "r²SCAN-D4": 148.2, "LC-ωPBE-D3(BJ)": 174.0, "ωB97M-V in C-PCM": 171.1}, {"member": "F⁻", "note": "Associative.", "ωB97M-V": 107.5, "PBE0-D3(BJ)": 108.5, "r²SCAN-D4": 103.5, "LC-ωPBE-D3(BJ)": 126.0, "CCSD(T)": 115.0, "ωB97M-V in C-PCM": 96.2}, {"member": "HF₂⁻", "note": "Associative.", "ωB97M-V": 141.4, "PBE0-D3(BJ)": 143.4, "r²SCAN-D4": 138.3, "LC-ωPBE-D3(BJ)": 160.2, "ωB97M-V in C-PCM": 137.3}, {"member": "H₂O₂, as an oxidant", "note": "Oxidation in several steps.", "ωB97M-V": 93.4, "PBE0-D3(BJ)": 86.1, "r²SCAN-D4": 72.8, "LC-ωPBE-D3(BJ)": 125.7, "ωB97M-V in C-PCM": 93.1}, {"member": "HO₂⁻, as an oxidant", "note": "Oxidation in several steps.", "ωB97M-V": 58.9, "PBE0-D3(BJ)": 45.0, "r²SCAN-D4": 25.9, "LC-ωPBE-D3(BJ)": 62.9, "ωB97M-V in C-PCM": 60.5}], "agreement": {"margin": 4.0, "all methods": {"on_each_member's_sign": {"agree": 7, "disagree": 0}, "on_each_pair's_order": {"agree": 18, "disagree": 1, "too_close_to_tell": 2}}, "PBE0-D3(BJ) against ωB97M-V": {"on_each_member's_sign": {"agree": 7, "disagree": 0}, "on_each_pair's_order": {"agree": 20, "disagree": 0, "too_close_to_tell": 1}, "mean_difference": -3.86, "mean_absolute_difference_as_percent_of_the_mean_size": 4.2, "mean_absolute_difference_in_changes_between_members_as_percent_of_their_mean_size": 12.6}, "r²SCAN-D4 against ωB97M-V": {"on_each_member's_sign": {"agree": 7, "disagree": 0}, "on_each_pair's_order": {"agree": 21, "disagree": 0}, "mean_difference": -11.7, "mean_absolute_difference_as_percent_of_the_mean_size": 10.4, "mean_absolute_difference_in_changes_between_members_as_percent_of_their_mean_size": 23.4}, "LC-ωPBE-D3(BJ) against ωB97M-V": {"on_each_member's_sign": {"agree": 7, "disagree": 0}, "on_each_pair's_order": {"agree": 19, "disagree": 0, "too_close_to_tell": 2}, "mean_difference": 16.2, "mean_absolute_difference_as_percent_of_the_mean_size": 14.4, "mean_absolute_difference_in_changes_between_members_as_percent_of_their_mean_size": 19.5}, "ωB97M-V in C-PCM against ωB97M-V": {"on_each_member's_sign": {"agree": 7, "disagree": 0}, "on_each_pair's_order": {"agree": 18, "disagree": 1, "too_close_to_tell": 2}, "mean_difference": -1.36, "mean_absolute_difference_as_percent_of_the_mean_size": 6.2, "mean_absolute_difference_in_changes_between_members_as_percent_of_their_mean_size": 21.5}}}, {"quantity": "the path's highest free energy above the separate reactants at 25 °C, in kJ/mol", "methods_and_checks": ["Each cluster is a free molecule, whose name gives the bond that breaks after a dash, or as atoms 1 and 2 of its SMILES, and one step's rate isn't a film's etch rate. The functionals' values are def2-TZVPD single points by PySCF 2.15.1, in SMD water unless another continuum is named, on B3LYP-D4's structures, which a learned potential proposed, and with B3LYP-D4's vibrations. Any CCSD(T) is Psi4 1.11's DLPNO, with MP2's correction to the basis limit and ωB97M-V's solvation. The separate reactants are the cluster alone, and the etchant with its waters, each at 1 mol/L but for water, which is pure. Every method's barrier is along the path whose top is the lowest found by ωB97M-V, though it may start from a minimum beside that path, and every method's highest free energy is on that same path, which needn't be the lowest by the other methods. These calculations missed their check against measurements. ωB97M-V's barriers are 13 kJ/mol (17%) off on average for molecules in water, and order 49 of 53 clearly different pairs rightly, but its differences are about as far off as the measured ones are large. Against films' etch rates it's 27 kJ/mol (30%) off for Si, Ge and their compounds, and 44 (54%) too low for metals' oxides. It orders only 24 of 35 clear pairs of films rightly, and wrongly makes nitride faster than silica in dilute HF, and Ge slower than Si in H₂O₂.", {"for": ["OH⁻"], "about": "Water's own path also runs in such a bath, so a barrier above water's doesn't mean that this etchant slows the step."}, {"for": ["H₂O₂, as an oxidant", "HO₂⁻, as an oxidant"], "about": "In our oxidations by peroxides, ωB97M-V is on average 14 kJ/mol (about 12% of the barrier) above CCSD(T) at 100 highest saddles whose O–O is over 1.7 Å, by up to 49, but on average level with it at 292 shorter ones. So a barrier with a long O–O is probably too high, and its choice between two mechanisms with unlike O–O lengths is unreliable."}, {"for": ["H₂O₂, as an oxidant", "HO₂⁻, as an oxidant"], "about": "The products' complex is the lowest oxidised form that was found, which may lie further steps beyond the last saddle."}], "members": [{"member": "water", "ωB97M-V": 163.8, "PBE0-D3(BJ)": 158.4, "r²SCAN-D4": 156.2, "LC-ωPBE-D3(BJ)": 176.6, "ωB97M-V in C-PCM": 168.6}, {"member": "OH⁻", "ωB97M-V": 64.2, "PBE0-D3(BJ)": 61.4, "r²SCAN-D4": 58.3, "LC-ωPBE-D3(BJ)": 74.8, "ωB97M-V in C-PCM": 49.5}, {"member": "HF", "ωB97M-V": 157.8, "PBE0-D3(BJ)": 157.2, "r²SCAN-D4": 148.2, "LC-ωPBE-D3(BJ)": 174.0, "ωB97M-V in C-PCM": 171.1}, {"member": "F⁻", "ωB97M-V": 107.5, "PBE0-D3(BJ)": 108.5, "r²SCAN-D4": 103.3, "LC-ωPBE-D3(BJ)": 126.0, "CCSD(T)": 115.0, "ωB97M-V in C-PCM": 96.2}, {"member": "HF₂⁻", "ωB97M-V": 141.4, "PBE0-D3(BJ)": 143.4, "r²SCAN-D4": 138.3, "LC-ωPBE-D3(BJ)": 160.2, "ωB97M-V in C-PCM": 137.3}, {"member": "H₂O₂, as an oxidant", "ωB97M-V": 93.4, "PBE0-D3(BJ)": 86.1, "r²SCAN-D4": 72.8, "LC-ωPBE-D3(BJ)": 125.7, "ωB97M-V in C-PCM": 93.1}, {"member": "HO₂⁻, as an oxidant", "ωB97M-V": 27.5, "PBE0-D3(BJ)": 27.3, "r²SCAN-D4": 17.6, "LC-ωPBE-D3(BJ)": 62.9, "ωB97M-V in C-PCM": 14.6}], "agreement": {"margin": 4.0, "all methods": {"on_each_member's_sign": {"agree": 7, "disagree": 0}, "on_each_pair's_order": {"agree": 19, "disagree": 0, "too_close_to_tell": 2}}, "PBE0-D3(BJ) against ωB97M-V": {"on_each_member's_sign": {"agree": 7, "disagree": 0}, "on_each_pair's_order": {"agree": 20, "disagree": 0, "too_close_to_tell": 1}, "mean_difference": -1.9, "mean_absolute_difference_as_percent_of_the_mean_size": 2.6, "mean_absolute_difference_in_changes_between_members_as_percent_of_their_mean_size": 6.7}, "r²SCAN-D4 against ωB97M-V": {"on_each_member's_sign": {"agree": 7, "disagree": 0}, "on_each_pair's_order": {"agree": 21, "disagree": 0}, "mean_difference": -8.7, "mean_absolute_difference_as_percent_of_the_mean_size": 8.1, "mean_absolute_difference_in_changes_between_members_as_percent_of_their_mean_size": 10.5}, "LC-ωPBE-D3(BJ) against ωB97M-V": {"on_each_member's_sign": {"agree": 7, "disagree": 0}, "on_each_pair's_order": {"agree": 19, "disagree": 0, "too_close_to_tell": 2}, "mean_difference": 20.7, "mean_absolute_difference_as_percent_of_the_mean_size": 19.1, "mean_absolute_difference_in_changes_between_members_as_percent_of_their_mean_size": 18.0}, "ωB97M-V in C-PCM against ωB97M-V": {"on_each_member's_sign": {"agree": 7, "disagree": 0}, "on_each_pair's_order": {"agree": 19, "disagree": 0, "too_close_to_tell": 2}, "mean_difference": -3.6, "mean_absolute_difference_as_percent_of_the_mean_size": 8.1, "mean_absolute_difference_in_changes_between_members_as_percent_of_their_mean_size": 20.2}}}, {"quantity": "the free energy of the whole reaction with the neutral reagent, between separate molecules with no explicit water at 25 °C, in kJ/mol", "methods_and_checks": ["Each cluster is a free molecule, whose name gives the bond that breaks after a dash, or as atoms 1 and 2 of its SMILES, and one step's rate isn't a film's etch rate. The functionals' values are def2-TZVPD single points by PySCF 2.15.1, in SMD water unless another continuum is named, on B3LYP-D4's structures, which a learned potential proposed, and with B3LYP-D4's vibrations. Any CCSD(T) is Psi4 1.11's DLPNO, with MP2's correction to the basis limit and ωB97M-V's solvation. The separate reactants are the cluster alone, and the etchant with its waters, each at 1 mol/L but for water, which is pure.", "Against eight measured equilibria, ωB97M-V's net reactions are 28 kJ/mol (109%) too favourable for the four in which HF replaces a borate's OH, and 6 (47%) off on average for the rest.", {"for": ["HF"], "about": "Against the NBS tables (Wagman et al., J. Phys. Chem. Ref. Data 11, Suppl. 2, 1982), ωB97M-V in SMD hydrates a lone HF 14 kJ/mol (43%) too weakly, and a water 4 kJ/mol (16%) too strongly, which by itself makes the side with HF too high."}], "members": [{"member": "water", "ωB97M-V": -41.9, "PBE0-D3(BJ)": -27.2, "r²SCAN-D4": -40.2, "LC-ωPBE-D3(BJ)": -33.3, "CCSD(T)": -37.3, "ωB97M-V in C-PCM": -43.0}, {"member": "HF", "ωB97M-V": -73.9, "PBE0-D3(BJ)": -56.6, "r²SCAN-D4": -72.8, "LC-ωPBE-D3(BJ)": -64.5, "CCSD(T)": -65.0, "ωB97M-V in C-PCM": -73.4}, {"member": "H₂O₂, as an oxidant", "ωB97M-V": -456.6, "PBE0-D3(BJ)": -434.8, "r²SCAN-D4": -448.8, "LC-ωPBE-D3(BJ)": -449.6, "CCSD(T)": -465.3, "ωB97M-V in C-PCM": -457.1}], "agreement": {"margin": 4.0, "all methods": {"on_each_member's_sign": {"agree": 3, "disagree": 0}, "on_each_pair's_order": {"agree": 3, "disagree": 0}}, "PBE0-D3(BJ) against ωB97M-V": {"on_each_member's_sign": {"agree": 3, "disagree": 0}, "on_each_pair's_order": {"agree": 3, "disagree": 0}, "mean_difference": 17.9, "mean_absolute_difference_as_percent_of_the_mean_size": 9.4, "mean_absolute_difference_in_changes_between_members_as_percent_of_their_mean_size": 1.7}, "r²SCAN-D4 against ωB97M-V": {"on_each_member's_sign": {"agree": 3, "disagree": 0}, "on_each_pair's_order": {"agree": 3, "disagree": 0}, "mean_difference": 3.53, "mean_absolute_difference_as_percent_of_the_mean_size": 1.9, "mean_absolute_difference_in_changes_between_members_as_percent_of_their_mean_size": 1.6}, "LC-ωPBE-D3(BJ) against ωB97M-V": {"on_each_member's_sign": {"agree": 3, "disagree": 0}, "on_each_pair's_order": {"agree": 3, "disagree": 0}, "mean_difference": 8.33, "mean_absolute_difference_as_percent_of_the_mean_size": 4.4, "mean_absolute_difference_in_changes_between_members_as_percent_of_their_mean_size": 0.6}, "CCSD(T) against ωB97M-V": {"on_each_member's_sign": {"agree": 3, "disagree": 0}, "on_each_pair's_order": {"agree": 3, "disagree": 0}, "mean_difference": 1.6, "mean_absolute_difference_as_percent_of_the_mean_size": 3.9, "mean_absolute_difference_in_changes_between_members_as_percent_of_their_mean_size": 4.2}, "ωB97M-V in C-PCM against ωB97M-V": {"on_each_member's_sign": {"agree": 3, "disagree": 0}, "on_each_pair's_order": {"agree": 3, "disagree": 0}, "mean_difference": -0.367, "mean_absolute_difference_as_percent_of_the_mean_size": 0.4, "mean_absolute_difference_in_changes_between_members_as_percent_of_their_mean_size": 0.4}}}]}